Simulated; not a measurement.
{"formula": "NaSr3Gd(PO4)3F", "space_group": "P-3", "property": "electric field gradients and quadrupole couplings", "method": {"name": "r²SCAN", "program": "dft", "known_error": "In our tests on 74 crystals, none a known magnet or with a U, 83 quadrupole couplings lay typically 10% from the measured ones, but small ones can be far off, and in four salts with nearly degenerate d orbitals Fe's Mössbauer splittings were mostly 1.6 to 3 times too large."}, "notes": ["The gradients are for atoms at rest. Vzz is the tensor's principal value of largest size. A coupling is the size of eQVzz/h, for the isotope's tabulated quadrupole moment Q (Stone, IAEA, INDC(NDS)-0833, 2021). A site's number counts its element's sites in the structure's order.", "Spin–orbit coupling is left out, which can move the gradients at and beside Gd. In our tests it moved some heavy elements' by next to nothing, and Bi's in Bi₂Se₃ by over half.", "The gradient at Gd is less sure than the known error says: in our tests on three metals, Gd's was 0.4 to 1.6 times the measured one.", "The gradients are those of the magnetic state, whose order, uneven filling of the orbitals or slight distortion can give a site a gradient or an asymmetry that the structure's symmetry forbids. Where it makes a site's atoms differ, the largest is given. An NQR line leaves out the hyperfine field of that order, which would split it.", "The remaining notes are on the crystal's structure and ground state.", "The gap in r²SCAN is typically 20 to 30% too narrow, by our tests.", "r²SCAN can choose the wrong magnetic order, or give one to a crystal that really has none."], "caution": "The crystal's structure or ground state is in some doubt; see the notes after the results.", "structure": {"cell": {"a": 9.553, "c": 7.138}, "sites": [["Na", "2d", "1/3", "2/3", 0.0237], ["Sr", "6g", 0.022, 0.2593, 0.2397], ["Gd", "2d", "1/3", "2/3", 0.5239], ["P", "6g", 0.0308, 0.4058, 0.7413], ["O", "6g", 0.0463, 0.3032, 0.8962], ["O", "6g", 0.1058, 0.3799, 0.5608], ["O", "6g", 0.1309, 0.5889, 0.7797], ["O", "6g", 0.1494, 0.6481, 0.2828], ["F", "2c", 0, 0, 0.2893]], "relaxed_in": "r²SCAN", "starting_structure": "a calculated one from the Materials Project"}, "values": {"sites": {"Na": {"Vzz_1e21_V_per_m2": -1.11, "asymmetry": 0.0, "Vzz_axis": "along c", "isotope": "23Na", "quadrupole_coupling_size_MHz": 2.8, "highest_NQR_line_MHz": 1.4}, "Sr": {"Vzz_1e21_V_per_m2": 4.72, "asymmetry": 0.46, "isotope": "87Sr", "quadrupole_coupling_size_MHz": 34.8, "highest_NQR_line_MHz": 5.7}, "Gd": {"Vzz_1e21_V_per_m2": -6.41, "asymmetry": 0.0, "isotope": "155Gd", "quadrupole_coupling_size_MHz": 197, "highest_NQR_line_MHz": 98.4}, "P": {"Vzz_1e21_V_per_m2": 1.05, "asymmetry": 0.74}, "O1": {"Vzz_1e21_V_per_m2": 7.83, "asymmetry": 0.24, "isotope": "17O", "quadrupole_coupling_size_MHz": 4.85, "highest_NQR_line_MHz": 1.44}, "O2": {"Vzz_1e21_V_per_m2": 7.3, "asymmetry": 0.21, "isotope": "17O", "quadrupole_coupling_size_MHz": 4.52, "highest_NQR_line_MHz": 1.34}, "O3": {"Vzz_1e21_V_per_m2": 7.46, "asymmetry": 0.19, "isotope": "17O", "quadrupole_coupling_size_MHz": 4.62, "highest_NQR_line_MHz": 1.38}, "O4": {"Vzz_1e21_V_per_m2": 8.08, "asymmetry": 0.04, "isotope": "17O", "quadrupole_coupling_size_MHz": 5.0, "highest_NQR_line_MHz": 1.5}, "F": {"Vzz_1e21_V_per_m2": -0.71, "asymmetry": 0.0}}}, "ground_state": {"method": "r²SCAN", "program": "dft", "energy_above_hull_meV_per_atom": 0, "magnetic_order": "ferromagnetic", "kind_of_order_is_decided_in_this_method": false}, "notes_on_the_results": {"notes": ["The remaining notes are on the crystal's structure and ground state.", "The magnetic order is undecided, since the lowest states are too close to rank with confidence."]}, "run_times": {"this_property": ["r²SCAN single point with electric field gradients (42 atoms, 72 k-points, spin-polarised): 81 s on 16 vCPUs (AMD EPYC)."]}}